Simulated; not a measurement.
{"formula": "Ba3YPt2O9", "space_group": "P-3m1", "property": "magnetic ground state among collinear orders", "method": {"name": "r²SCAN", "program": "dft", "known_error": "On oxides and halides that come out as metals without a U in our tests, it told rightly whether a magnet has a net moment or is an antiferromagnet in 25 of 44, and gave moments to 32 of 38 that have no magnetic order. Its competing phases and elements may have used any of our builds. Put on one zero, their energies agreed within 0.13 meV per atom in nine of ten, but about one magnetic run in fifty ended in another state."}, "notes": ["The moments are spins alone, and a site's is that within a sphere whose radius is about 0.4 of its atom's shortest bond.", "A label such as O1 counts that element's sites, in the structure's order.", "The values with spin–orbit coupling rest on a further run, with no atom moved and the spins started along c. All the others leave it out.", "Without a U, r²SCAN can turn an insulating oxide or halide with moments into a metal.", "r²SCAN can give a metal moments that are too large, or that the real one lacks, and can choose the wrong order."], "caution": "Some of these results are doubtful; see the notes after them.", "values": {"magnetic_order": "ferromagnetic", "kind_of_order_is_decided_in_this_method": true, "net_moment_μB_per_formula_unit": 1.0, "magnetisation_T": 0.055, "site_moments_μB": {"Pt": 0.17, "O1": 0.1, "O2": 0.04}, "spin_polarisation_at_fermi_level_percent": -91, "whole_band_gap_of_the_insulating_spin_eV": 1.34, "with_spin_orbit": {"sizes_of_spin_moments_μB": {"Pt": 0.0}, "net_spin_moment_μB_per_formula_unit": 0.0}, "without_it_on_the_same_k_points": {"sizes_of_spin_moments_μB": {"Pt": 0.17}, "net_spin_moment_μB_per_formula_unit": 1.0}, "list_of_orders": [{"order": "parallel spins", "energy_meV_per_magnetic_atom": 0}, {"order": "spins opposed in all of the Pt–Pt pairs at 5.91 Å", "energy_meV_per_magnetic_atom": 7.0}, {"order": "no moments", "energy_meV_per_magnetic_atom": 14.8}]}, "structure": {"cell": {"a": 5.841, "c": 7.192}, "sites": [["Ba", "1a", 0, 0, 0], ["Ba", "2d", "1/3", "2/3", 0.3204], ["Y", "1b", 0, 0, 0.5], ["Pt", "2d", "1/3", "2/3", 0.8372], ["O", "3e", 0.5, 0, 0], ["O", "6i", 0.1759, 0.8241, 0.6791]], "relaxed_in": "r²SCAN", "starting_structure": "a calculated one from the Alexandria database"}, "ground_state": {"method": "r²SCAN", "program": "dft", "energy_above_hull_meV_per_atom": 49}, "notes_on_the_results": {"notes": ["By their coarse meshes of k-points, the list's energies can be several meV off.", "The polarisation is averaged over about 0.1 eV, and is negative since it favours the minority spin.", "The pairs that O bridges at over 140° are Pt–O–Pt at 4.11 Å (180°).", "This is the lowest state found from 13 collinear starts. The list's distances and energies, per Pt, are from rougher runs with fewer k-points, on the structure relaxed from parallel spins. With the full k-points, and relaxed only where that promised a gain, the best other state lies 5.9 meV per Pt higher.", "The Pt ions lie on a symmetry axis and, by a rough count from the net moment, may have their d level partly filled. Uniform strains that split it led to no clearly lower state, but no run started from a Jahn–Teller distortion that alternates from ion to ion. So r²SCAN could have missed a gap that needs such a distortion, or an order of the orbitals or charges.", "The ground state's Fermi level lies about 0.2 eV below a gap of about 1.1 eV, with 1 hole between them for every 15 atoms. It is a half-metal, with its gap in the majority spin. The polarisation's average reaches an edge of that gap, so the polarisation isn't a half-metal's 100% in the other spin, and the crystal may only be near one.", "Its states at the Fermi level have no value with spin–orbit coupling, since the ground state and the further runs with it and without it don't all have the same net moment, which may or may not be the coupling's doing.", "The moments vanish in a run with spin–orbit coupling, so the magnetic order that is given may exist only without it."]}}